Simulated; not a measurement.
{"formula": "La2FeIr4Ge3", "space_group": "P-4m2", "property": "magnetic moments under pressure", "method": {"name": "r²SCAN, from cells of slightly less and more volume with the shape and atoms relaxed, at 0 K", "program": "dft", "known_error": "In our tests of r²SCAN on three strongly magnetic metals, the net moment's fall with pressure was within 12% of the measured one in two of them, but three times too small in YFe₂, and in 29 crystals whose d ln m/d ln V was 1 or more, another meta-GGA found no magnetic order in half, and typically differed by a factor of two in the rest."}, "notes": ["The values leave out spin–orbit coupling.", "The remaining notes are on the crystal's structure and ground state.", "r²SCAN puts the magnetic metals Cr, Fe and Co too low in energy beside many of their compounds, so one that has been made can seem unstable, most of all where that element is among its competing phases.", "r²SCAN can give a metal moments that are too large, or that the real one lacks, and can choose the wrong order."], "values": {"log_moment_slope_with_log_volume": 0.66, "hydrostatic_bulk_modulus_GPa": 160}, "structure": {"cell": {"a": 4.238, "c": 10.297}, "sites": [["La", "2g", 0, 0.5, 0.2477], ["Fe", "1a", 0, 0, 0], ["Ir", "1c", 0.5, 0.5, 0.5], ["Ir", "1d", 0, 0, 0.5], ["Ir", "2g", 0, 0.5, 0.8714], ["Ge", "1b", 0.5, 0.5, 0], ["Ge", "2g", 0, 0.5, 0.6294]], "relaxed_in": "r²SCAN", "starting_structure": "a calculated one from the Alexandria database"}, "ground_state": {"method": "r²SCAN", "program": "dft", "energy_above_hull_meV_per_atom": 10, "magnetic_order": "antiferromagnetic"}, "notes_on_the_results": {"notes": ["With 2% less and more volume (steps of 0.02 in ln V), and the shape and atoms relaxed, in the same magnetic order, the pressure changes by +3.36 and −3.05 GPa, which is a bulk modulus of 160 GPa. Each 1% of volume changes a by 0.33% and c by 0.34%.", "The integral of the spin density's size, which is 0.39 μB per atom, changes by −1.35% when squeezed and by +1.30% when stretched, so d ln m/d ln V is 0.66."]}, "run_times": {"this_property": ["r²SCAN relaxation in a fixed cell, 5 runs (20 atoms, 243 k-points, spin-polarised): from 50 s (1 step) to 1.9 min (4 steps) on 16 vCPUs (AMD EPYC), summing to 6.7 min."]}}